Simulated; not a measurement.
{"formula": "MgB2", "space_group": "P6/mmm", "property": "relaxed structure and ground state", "method": {"name": "B3LYP", "program": "dft", "in_general": "The crystal is relaxed with density functional theory in a plane-wave PAW code, using B3LYP, a hybrid functional that was fitted to molecules, with a fifth of exact exchange, with spin. DFT starts from a learned potential's guess (PET-MAD or PET-OMat) where that lies near the starting structure, and from the starting structure too where the guess goes far. A few collinear magnetic orders are tried wherever a moment survives, and the relaxation keeps the starting symmetry unless such an order lowers it. All this is at 0 K, for perfectly ordered crystals, without zero-point energy, spin–orbit coupling, a Hubbard U or long-range dispersion forces. Here r²SCAN relaxes each crystal first and searches its magnetic orders. B3LYP then relaxes it again on a coarser k-mesh, and its energy is corrected to the usual mesh by the change that r²SCAN shows between the two. In HSE06, where we tested it, that leaves an error of about 2 meV per atom in an insulator, and up to 20 in a metal. Where both functionals give a crystal no moments and a gap of over 0.15 eV, and r²SCAN shows that the coarser mesh displaces its structure, that is corrected in the same way."}, "notes": ["B3LYP began from r²SCAN's result, and ran on a coarser k-mesh. Its energy is corrected to the usual mesh by the change that r²SCAN shows between the two, which in a metal leaves it uncertain by 5 to 20 meV per atom."], "values": {"volume_Å3_per_atom": 9.61, "density_g_per_cm3": 2.65, "formation_energy_eV_per_atom": -0.178, "band_gap_eV": 0.0, "magnetic_order": "none"}, "structure": {"cell": {"a": 3.077, "c": 3.514}, "sites": [["Mg", "1a", 0, 0, 0], ["B", "2d", "1/3", "2/3", 0.5]], "relaxed_in": "B3LYP", "starting_structure": "a measured one from the Crystallography Open Database", "before_relaxation": {"space_group": "P6/mmm", "cell": {"a": 3.085, "c": 3.523}, "sites": [["Mg", "1a", 0, 0, 0], ["B", "2d", "1/3", "2/3", 0.5]]}}, "measured": ["Measured at an unlisted temperature: a = 3.085 Å and c = 3.523 Å (J. Appl. Chem. USSR, engl. trans. 44, 970, 1971; COD 1000026). The relaxed volume is 0.8% smaller."], "notes_on_the_results": {"notes": ["Relaxed MgB₂: space group P6/mmm, 3 atoms in the primitive cell, 9.61 Å³ per atom, 2.65 g/cm³", "Neighbours: Mg has 12 B at 2.50 Å and 6 Mg at 3.08 Å. B has 3 B at 1.78 Å and 6 Mg at 2.50 Å.", "Formation energy: −0.178 eV per atom, from hcp Mg (space group P6_3/mmc) and α-rhombohedral B (space group R-3m).", "Magnetism: no moments.", "r²SCAN had relaxed the crystal to 9.55 Å³ per atom.", "Band gap (B3LYP): none, so it is a metal."]}, "run_times": {"this_calculation": ["r²SCAN single point, 5 runs (3 atoms): from 1 s (1,440 k-points, light settings) to 3 s (9,196 k-points) on 4 vCPUs (Intel Xeon), summing to 9 s.", "r²SCAN relaxation (3 atoms, 1,584 k-points, 5 steps): 4 s on 4 vCPUs (Intel Xeon).", "r²SCAN relaxation (3 atoms, 9,196 k-points, 5 steps): 31 s on 16 vCPUs (Intel Xeon).", "B3LYP relaxation (3 atoms, 900 k-points, 5 steps): 95 s on 16 vCPUs (Intel Xeon).", "Together these used 34 vCPU-minutes."]}}